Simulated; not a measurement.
{"formula": "CsBBr4", "space_group": "Cmcm", "property": "spin–orbit splittings at the band edges", "method": {"name": "r²SCAN with spin–orbit coupling", "program": "dft", "known_error": "In our tests on 11 semiconductors with no atom heavier than tellurium, r²SCAN's split-off energies were typically 5% under the measured ones (in Carrier and Wei, arXiv:cond-mat/0403409), while its gaps are usually too narrow, and its spin splittings have had only one test against measurement (Sakano et al., arXiv:1205.3005)."}, "notes": ["The bands, and so the gap, were made self-consistent with spin–orbit coupling, with no atom moved.", "The crystal has an inversion, which with time reversal keeps every level twofold, so no band's spins are split.", "Coordinates of k are in the reciprocal axes of the conventional cell.", "The remaining notes are on the crystal's structure and ground state.", "The gap of a halide in r²SCAN+rVV10 is typically 25 to 35% too narrow, by our tests."], "structure": {"cell": {"a": 9.995, "b": 8.964, "c": 10.514}, "sites": [["Cs", "4c", 0, 0.2108, 0.25], ["B", "4c", 0, 0.6998, 0.25], ["Br", "8f", 0, 0.1671, 0.5945], ["Br", "8g", 0.1647, 0.568, 0.25]], "relaxed_in": "r²SCAN+rVV10", "starting_structure": "a calculated one, made by putting other elements into a structure from the Materials Project or the Crystallography Open Database and relaxing it with the learned potential PET-OMat"}, "values": {"r²SCAN_gap_without_the_coupling_eV": 5.13, "r²SCAN_gap_with_the_coupling_eV": 5.08, "valence_top_at": "near k = (1, 0.08, 0)", "conduction_bottom_at": "zone-boundary point k = (1, 0, 0)", "valence_spin_splitting_meV": 0, "valence_spin_splitting_coefficient_α_eV_Å": 0, "conduction_spin_splitting_meV": 0, "conduction_spin_splitting_coefficient_α_eV_Å": 0}, "ground_state": {"method": "r²SCAN+rVV10", "program": "dft", "energy_above_hull_meV_per_atom": 58, "magnetic_order": "none"}, "notes_on_the_results": {"notes": ["Without the coupling, neither edge is a threefold level that lies clear of the other bands, so no split-off energy is given.", "The remaining notes are on the crystal's structure and ground state.", "The crystal lies 58 meV per atom above another structure of this formula, one built by analogy with a form of CsFeI₄, in space group P2_1/c."]}, "run_times": {"this_property": ["r²SCAN single point, 2 runs (12 atoms): 8 s (96 k-points) and 10 s (32 k-points) on 4 vCPUs.", "r²SCAN single point with band energies (12 atoms, 32 k-points, bands at 42 k-points): 8 s on 16 vCPUs (AMD EPYC).", "r²SCAN single point with band energies (12 atoms, 32 k-points, bands at 10 k-points): 9 s on 4 vCPUs (AMD EPYC).", "r²SCAN+SOC single point with band energies (12 atoms, 32 k-points, with a search for the band edges over many further k-points): 12 s on 16 vCPUs (AMD EPYC).", "Together these used 7.1 vCPU-minutes."]}}